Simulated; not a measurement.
{"material": "WTe₂ on WSeTe", "family": "stacked monolayers of transition-metal dichalcogenides", "design": {"first": "WSeTe", "second": "WTe2"}, "what": "The band offsets of one monolayer on another. The barrier for an electron is the second sheet's conduction edge less the first's, and for a hole the first's valence edge less the second's. Where a sheet's two faces are of different elements, the one named last faces the other sheet. A polar sheet's free structure may be given either way up. No sheet's stability was tested. Structures are Cartesian, in Å.", "method": "Each free sheet is relaxed in r²SCAN+rVV10 within its structure type, after a rough relaxation in PBEsol. Its band edges against the vacuum are HSE06's, with r²SCAN's shift by spin–orbit coupling. A slightly strained common cell, relaxed in r²SCAN+rVV10, adds the dipole that joining makes. It stands for a twisted or incommensurate stack, on which the spacing and binding depend. The sheets' mixing of states and screening of each other are left out, as are excitons, and an alloy is one ordered cell. All is in VASP, without spin polarisation.", "check_against_measurements": {"summary": "Five measured barriers for electrons, all between dichalcogenides of Mo, W or Pt, were missed by 0.07 eV on average, and the difference between two that share a sheet by 0.13 eV, against 0.29 for predicting no change. Three are differences of excitons' energies that neglect their binding, so are probably too small (Baranowski 2017, Catanzaro 2023, Zhao 2024), one is converted from a valence offset (Li 2021, with Goryca 2019's gaps), and the only one from tunnelling spectra was missed by 0.26 eV (Zhang 2025). No polar sheet, no sheet of Zr, Hf or Pd, and no gap or binding energy was checked.", "properties": {"barrier for electrons": {"bar": "missed, with only five measured junctions and four independent changes, where it asks for six of each (their error in a change was 0.13 eV, against 0.29 for predicting none)", "least_change_taken_as_resolved": "0.3 eV"}}, "failed": {"barrier for holes": "an error in a change of 1.12 eV, against a bar of 0.35 and 1.07 for predicting no change, mostly through three doubtful measurements among nine"}}, "warnings": ["This is the prismatic form of WTe₂. The monolayer that is grown has the distorted 1T′ structure instead, with a far smaller gap (Tang et al., arXiv:1703.03151)."], "caution": "Some of these results are doubtful; see the notes after them.", "first": {"name": "WSeTe", "formula": "WTeSe", "structure_type": "trigonal prisms, like MoS₂", "edges_against_the_facing_vacuum_eV": {"r2SCAN": {"valence": -4.731, "conduction": -3.255}, "HSE06": {"valence": -4.903, "conduction": -3.104}, "HSE06_with_spin_orbit_shift": {"valence": -4.648, "conduction": -3.154}}, "edges_in_this_cell's_zone": ["K", "K"], "gap_eV": 1.493, "least_direct_gap_eV": 1.493, "vacuum_rise_from_far_to_facing_side_eV": -0.772, "before_relaxing": {"symbols": ["Se", "W", "Te"], "cell": [[3.3667, 0.0, 0.0], [-1.68335, 2.915648, 0.0], [0.0, 0.0, 17.626594]], "positions": [[-0.0, 1.943765, 7.0], [0.0, 0.0, 8.681272], [-0.0, 1.943765, 10.626594]]}, "relaxed": {"symbols": ["Se", "W", "Te"], "cell": [[3.420132, 0.0, 0.0], [-1.710066, 2.961921, 0.0], [0.0, 0.0, 17.471381]], "positions": [[-0.0, 1.974614, 7.0], [-0.0, 0.0, 8.614194], [-0.0, 1.974614, 10.471381]]}}, "second": {"name": "WTe2", "formula": "WTe2", "structure_type": "trigonal prisms, like MoS₂", "edges_against_the_facing_vacuum_eV": {"r2SCAN": {"valence": -4.834, "conduction": -3.668}, "HSE06": {"valence": -4.999, "conduction": -3.532}, "HSE06_with_spin_orbit_shift": {"valence": -4.718, "conduction": -3.578}}, "edges_in_this_cell's_zone": ["K", "K"], "gap_eV": 1.139, "least_direct_gap_eV": 1.139, "vacuum_rise_from_far_to_facing_side_eV": -0.0, "before_relaxing": {"symbols": ["Te", "W", "Te"], "cell": [[3.6025, 0.0, 0.0], [-1.80125, 3.119857, 0.0], [0.0, 0.0, 17.598054]], "positions": [[-0.0, 2.079904, 7.0], [0.0, 0.0, 8.799027], [-0.0, 2.079904, 10.598054]]}, "relaxed": {"symbols": ["Te", "W", "Te"], "cell": [[3.541878, 0.0, 0.0], [-1.770939, 3.067357, 0.0], [0.0, 0.0, 17.598324]], "positions": [[-0.0, 2.044904, 7.0], [-0.0, 0.0, 8.799162], [-0.0, 2.044904, 10.598324]]}}, "alignment": "type II, with electrons in WTe₂ and holes in WSeTe, 1.11 eV apart", "barriers_from_first_into_second_eV": {"electron": -0.388, "hole": 0.033}, "stack": {"principal_strains": [[-0.0025, -0.0025], [0.0025, 0.0025]], "spacing_A": 3.923, "rigid_binding_meV_per_A2": 17.43, "rise_of_second_sheet_by_the_dipole_eV": 0.036, "before_relaxing": {"symbols": ["Se", "W", "Te", "Se", "W", "Te", "Se", "W", "Te", "Se", "W", "Te", "Se", "W", "Te", "Se", "W", "Te", "Se", "W", "Te", "Se", "W", "Te", "Se", "W", "Te", "Se", "W", "Te", "Se", "W", "Te", "Se", "W", "Te", "Se", "W", "Te", "Te", "W", "Te", "Te", "W", "Te", "Te", "W", "Te", "Te", "W", "Te", "Te", "W", "Te", "Te", "W", "Te", "Te", "W", "Te", "Te", "W", "Te", "Te", "W", "Te", "Te", "W", "Te", "Te", "W", "Te", "Te", "W", "Te"], "cell": [[12.300482, 0.0, 0.0], [-6.150242, 10.652531, 0.0], [0.0, 0.0, 24.651705]], "positions": [[-1.892382, 7.647971, 7.0], [-3.784764, 8.194255, 8.614194], [-1.892382, 7.647971, 10.471381], [1.419286, 8.467397, 7.0], [-0.473096, 9.01368, 8.614194], [1.419286, 8.467397, 10.471381], [4.730954, 9.286822, 7.0], [2.838572, 9.833106, 8.614194], [4.730954, 9.286822, 10.471381], [0.473095, 5.189695, 7.0], [-1.419287, 5.735978, 8.614194], [0.473095, 5.189695, 10.471381], [3.784763, 6.00912, 7.0], [1.892381, 6.555404, 8.614194], [3.784763, 6.00912, 10.471381], [7.096432, 6.828546, 7.0], [5.20405, 7.374829, 8.614194], [7.096432, 6.828546, 10.471381], [2.838573, 2.731418, 7.0], [0.946191, 3.277702, 8.614194], [2.838573, 2.731418, 10.471381], [6.150241, 3.550844, 7.0], [4.257859, 4.097127, 8.614194], [6.150241, 3.550844, 10.471381], [9.461909, 4.370269, 7.0], [7.569527, 4.916553, 8.614194], [9.461909, 4.370269, 10.471381], [-4.25786, 10.106247, 7.0], [0.0, 0.0, 8.614194], [-4.25786, 10.106247, 10.471381], [5.20405, 0.273142, 7.0], [3.311668, 0.819425, 8.614194], [5.20405, 0.273142, 10.471381], [8.515718, 1.092567, 7.0], [6.623337, 1.638851, 8.614194], [8.515718, 1.092567, 10.471381], [-0.473096, 1.911993, 7.0], [9.935005, 2.458276, 8.614194], [-0.473096, 1.911993, 10.471381], [4.41016, 7.271688, 17.651705], [3.38512, 9.047109, 15.852543], [4.41016, 7.271688, 14.053381], [7.485281, 5.496266, 17.651705], [6.460241, 7.271687, 15.852543], [7.485281, 5.496266, 14.053381], [-1.740081, 7.271688, 17.651705], [-2.765121, 9.047109, 15.852543], [-1.740081, 7.271688, 14.053381], [1.335039, 5.496266, 17.651705], [0.309999, 7.271687, 15.852543], [1.335039, 5.496266, 14.053381], [4.41016, 3.720844, 17.651705], [3.38512, 5.496266, 15.852543], [4.41016, 3.720844, 14.053381], [7.485281, 1.945422, 17.651705], [6.460241, 3.720844, 15.852543], [7.485281, 1.945422, 14.053381], [10.560402, 0.170001, 17.651705], [9.535362, 1.945422, 15.852543], [10.560402, 0.170001, 14.053381], [-1.740081, 3.720844, 17.651705], [-2.765121, 5.496266, 15.852543], [-1.740081, 3.720844, 14.053381], [1.33504, 1.945422, 17.651705], [0.31, 3.720844, 15.852543], [1.33504, 1.945422, 14.053381], [4.41016, 0.170001, 17.651705], [3.38512, 1.945422, 15.852543], [4.41016, 0.170001, 14.053381], [1.335039, 9.04711, 17.651705], [6.460241, 0.17, 15.852543], [1.335039, 9.04711, 14.053381], [-4.815202, 9.04711, 17.651705], [0.31, 0.17, 15.852543], [-4.815202, 9.04711, 14.053381]]}, "relaxed": {"symbols": ["Se", "W", "Te", "Se", "W", "Te", "Se", "W", "Te", "Se", "W", "Te", "Se", "W", "Te", "Se", "W", "Te", "Se", "W", "Te", "Se", "W", "Te", "Se", "W", "Te", "Se", "W", "Te", "Se", "W", "Te", "Se", "W", "Te", "Se", "W", "Te", "Te", "W", "Te", "Te", "W", "Te", "Te", "W", "Te", "Te", "W", "Te", "Te", "W", "Te", "Te", "W", "Te", "Te", "W", "Te", "Te", "W", "Te", "Te", "W", "Te", "Te", "W", "Te", "Te", "W", "Te", "Te", "W", "Te"], "cell": [[12.300482, 0.0, 0.0], [-6.150242, 10.652531, 0.0], [0.0, 0.0, 24.996144]], "positions": [[-1.892416, 7.648206, 7.0], [-3.785538, 8.195063, 8.616643], [-1.89299, 7.65023, 10.473625], [1.419556, 8.467095, 7.000101], [-0.47254, 9.013896, 8.614947], [1.419109, 8.463879, 10.47465], [4.731134, 9.287288, 7.000618], [2.83881, 9.832718, 8.617218], [4.730483, 9.284915, 10.480605], [0.472771, 5.189427, 7.000312], [-1.420296, 5.736134, 8.615979], [0.470086, 5.188974, 10.477138], [3.785206, 6.008929, 7.000623], [1.892091, 6.553897, 8.616253], [3.783287, 6.006368, 10.481668], [7.095941, 6.828454, 7.000981], [5.203055, 7.374463, 8.618297], [7.095273, 6.830539, 10.481107], [2.838905, 2.731241, 7.000947], [0.946248, 3.277199, 8.617942], [2.839915, 2.7313, 10.481389], [6.150313, 3.5509, 7.001173], [4.258119, 4.096641, 8.618373], [6.151342, 3.551403, 10.483086], [9.461561, 4.369853, 7.000403], [7.569077, 4.917335, 8.618117], [9.459476, 4.372806, 10.479909], [-4.258422, 10.106357, 7.00044], [-0.00014, 0.000158, 8.618268], [-4.255947, 10.108157, 10.478706], [5.204009, 0.2737, 7.0001], [3.312786, 0.819631, 8.617439], [5.208188, 0.273491, 10.476535], [8.515908, 1.092966, 7.000742], [6.624601, 1.639248, 8.617486], [8.517059, 1.091345, 10.479722], [-0.472817, 1.911607, 7.000589], [9.935098, 2.458835, 8.618271], [-0.473589, 1.912528, 10.480902], [4.410199, 7.271812, 17.995737], [3.385972, 9.047903, 16.19896], [4.411908, 7.272299, 14.400281], [7.485174, 5.49629, 17.995602], [6.460954, 7.270815, 16.198903], [7.485363, 5.493542, 14.399491], [-1.740034, 7.271694, 17.996144], [-2.765655, 9.046856, 16.199739], [-1.739303, 7.269115, 14.407312], [1.334815, 5.496297, 17.995799], [0.311069, 7.271778, 16.200146], [1.338962, 5.498113, 14.403364], [4.410161, 3.720782, 17.995708], [3.385858, 5.496648, 16.199849], [4.410107, 3.722201, 14.398564], [7.485355, 1.945365, 17.995755], [6.459803, 3.720992, 16.198989], [7.482316, 1.946857, 14.400784], [10.560279, 0.170054, 17.995594], [9.535288, 1.945305, 16.198307], [10.559813, 0.171059, 14.400474], [-1.739971, 3.720724, 17.99584], [-2.765539, 5.494627, 16.200054], [-1.738554, 3.720004, 14.401616], [1.334966, 1.945421, 17.995714], [0.310661, 3.721095, 16.198655], [1.335485, 1.945475, 14.400575], [4.409921, 0.169998, 17.995859], [3.384617, 1.946247, 16.198881], [4.406771, 0.170224, 14.404245], [1.335122, 9.047101, 17.996126], [6.458941, 0.170566, 16.200286], [1.334506, 9.050127, 14.406175], [-4.81515, 9.047145, 17.995859], [0.309532, 0.169647, 16.198745], [-4.816018, 9.04387, 14.401955]]}}, "notes_on_the_results": {"warnings": ["One barrier is too near zero for this method to settle the type of alignment."]}, "run_times": ["r²SCAN+rVV10 relaxation of a free sheet in VASP, on 9×9 k-points, 2 runs (3 atoms): 290 to 325 s each on 16 vCPUs (Intel Xeon).", "r²SCAN and HSE06 bands of a free sheet in VASP, on 18×18 k-points, 2 runs (3 atoms): 241 to 364 s each on 16 vCPUs (AMD EPYC, Intel Xeon).", "r²SCAN bands of a free sheet with spin–orbit coupling in VASP, on 36×36 k-points, 2 runs (3 atoms): 333 to 452 s each on 16 vCPUs (AMD EPYC).", "r²SCAN+rVV10 search for the stack's spacing in VASP, on 2×2 k-points (75 atoms): 2,361 s on 60 vCPUs (AMD EPYC).", "r²SCAN+rVV10 relaxation of the stack in VASP, on 2×2 k-points (75 atoms): 1,283 s on 60 vCPUs (AMD EPYC).", "r²SCAN+rVV10 energy and dipole of the stack in VASP, on 2×2 k-points (75 atoms): 866 s on 60 vCPUs (AMD EPYC).", "r²SCAN+rVV10 energy and dipole of the stack's lower sheet in VASP, on 2×2 k-points (39 atoms): 1,611 s on 60 vCPUs (AMD EPYC).", "r²SCAN+rVV10 energy and dipole of the stack's upper sheet in VASP, on 2×2 k-points (36 atoms): 410 s on 60 vCPUs (AMD EPYC)."]}